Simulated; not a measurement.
{"formula": "Zn3V2Si4O14", "space_group": "C2/c", "property": "magnetic ground state among collinear orders", "method": {"name": "r²SCAN+U (U = 1 eV on V)", "program": "dft", "known_error": "On oxides and halides with a U in our tests, it told rightly whether a magnet has a net moment or is an antiferromagnet in 158 of 184, missed measured ordered moments by 0.3 μB on average, and gave an order to 10 of 11 that really have none. Its competing phases and elements may have used any of our builds. Put on one zero, their energies agreed within 0.13 meV per atom in nine of ten, but about one magnetic run in fifty ended in another state."}, "notes": ["The moments are spins alone, and a site's is that within a sphere whose radius is about 0.4 of its atom's shortest bond.", "A label such as V1 counts that element's sites, in the structure's order.", "In our tests on oxides, the gap in r²SCAN with a U missed measured ones by 0.5 eV on average, and was about as often too wide as too narrow."], "caution": "Some of these results are doubtful; see the notes after them.", "structure": {"cell": {"a": 16.22, "b": 7.682, "c": 9.774, "beta": 122.08}, "sites": [["Zn", "4e", 0, 0.3992, 0.25], ["Zn", "8f", 0.1693, 0.1151, 0.3995], ["V", "4a", 0, 0, 0], ["V", "4e", 0, 0.8043, 0.25], ["Si", "8f", 0.1201, 0.3555, 0.0992], ["Si", "8f", 0.1822, 0.29, 0.7077], ["O", "8f", 0.0525, 0.4076, 0.9114], ["O", "8f", 0.0653, 0.2267, 0.164], ["O", "8f", 0.0822, 0.0369, 0.9163], ["O", "8f", 0.0963, 0.1576, 0.6737], ["O", "8f", 0.1526, 0.4855, 0.73], ["O", "8f", 0.2044, 0.3033, 0.565], ["O", "8f", 0.2199, 0.2711, 0.1275]], "relaxed_in": "r²SCAN+U (U = 1 eV on V)", "starting_structure": "a calculated one from the Materials Project"}, "values": {"magnetic_order": "ferromagnetic", "kind_of_order_is_decided_in_this_method": false, "net_moment_μB_per_formula_unit": 4.0, "magnetisation_T": 0.18, "site_moments_μB": {"V1": 1.52, "V2": 1.47, "O3": -0.03}, "list_of_orders": [{"order": "spins opposed in none of the V1–V2 pairs at 2.87 Å, all at 6.64 Å and half of the V2–V2 pairs at 6.95 Å", "energy_meV_per_magnetic_atom": -0.1}, {"order": "spins opposed in none of the V1–V2 pairs at 2.87 Å, none at 6.64 Å and all of the V2–V2 pairs at 6.95 Å", "energy_meV_per_magnetic_atom": 0.0}, {"order": "parallel spins", "energy_meV_per_magnetic_atom": 0}, {"order": "spins opposed in all of the V1–V2 pairs at 2.87 Å, all at 6.64 Å and none of the V2–V2 pairs at 6.95 Å", "energy_meV_per_magnetic_atom": 23}]}, "ground_state": {"method": "r²SCAN+U", "program": "dft", "energy_above_hull_meV_per_atom": 90}, "notes_on_the_results": {"notes": ["By their coarse meshes of k-points, the list's energies can be several meV off.", "The magnetic order is undecided, since the lowest states are too close to rank with confidence. One of them has opposed spins and no net moment, and the values are for another.", "No state is clearly lower than this one, of those found from 12 collinear starts. The list's distances and energies, per V, are from rougher runs with fewer k-points, on the structure relaxed from parallel spins. With the full k-points, and relaxed only where that promised a gain, the best other state lies 0.1 meV per V lower. That is so slight that parallel spins are shown by convention. The list leaves out further states, from +5.3 up.", "The electrons with a U may settle in several states, and this is the lowest that a search found in this cell."]}}